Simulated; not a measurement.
{"material": "amorphous SiSnO₄ on GaN", "family": "amorphous insulators on GaN and silicon carbide", "design": {"channel": "GaN", "host": "Sn", "guest": "Si", "share": 0.5, "nitrogen": 0}, "what": "one cell of amorphous SiSnO₄", "formula": "Sn19O76Si19", "method": "Quenched from the melt with the learned potential PET-MAD, which also gave the vibrations, and relaxed with its cell in r²SCAN (our DFT code). The gap with vibrations is from one snapshot, so its difference from the gap at rest is noisy. A gap is at Γ. It passes over one filled level for every 20 anions, and up to as many empty ones that are spread over fewer than ten atoms. The optical permittivity is from r²SCAN in VASP.", "check_against_measurements": {"summary": "Barriers for holes were compared with 18 photoemission values from three groups, mostly of simple oxides on GaN. A change of insulator within one group's values was 0.63 eV off, against 1.03 eV for predicting no change, but among the metal oxides alone it was hardly better than predicting no change. Barriers for electrons failed the same check (1.6 eV off, no better than no change), and oxynitrides, the interface's own dipole and the other properties are unchecked.", "properties": {"barrier for holes": {"bar": "missed, with an error in a change of 0.63 eV, where 0.5 was allowed and predicting no change gives 1.03", "least_change_taken_as_resolved": "0.65 eV"}}, "failed": {"barrier for electrons": "an error in a change of 1.63 eV, against a bar of 0.50 and 1.60 for predicting no change"}}, "caveats": ["The hybrid's gaps of these glasses can miss those of real films by about 2 eV either way. Silica's is 9.9 eV against a measured 8.9 (Afanas'ev and Stesmans, 2000), and MgO's barriers on GaN are 2.3 eV for holes and 0.1 for electrons, against a measured 1.2 and 2.8 (Supardan and colleagues, 2019)."], "caution": "Some of these results are doubtful; see the notes after them.", "quench_ps": 13.8, "partly_crystallised": false, "density_g_cm3": 3.608, "optical_permittivity_zz": 2.623, "gap_ev": {"r2scan": 2.569, "hse06": 3.656, "dielectric_dependent_pbe0": 5.678, "dielectric_dependent_pbe0_with_vibrations": 5.486}, "cations": {"Si": {"anions_around": 4.0, "median_bond_angstrom": 1.624}, "Sn": {"anions_around": 4.947, "median_bond_angstrom": 1.986}}, "largest_force_left_ev_angstrom": 0.391, "structure_from_learned_potential": {"lattice_angstrom": [[12.389, 0.0, 0.0], [0.0, 12.389, 0.0], [0.0, 0.0, 12.389]], "sites_fractional": [["O", 0.5314, 0.934, 0.8272], ["O", 0.5668, 0.7809, 0.2015], ["O", 0.8914, 0.9727, 0.591], ["O", 0.3663, 0.1109, 0.5656], ["Sn", 0.2282, 0.5561, 0.2033], ["Sn", 0.0833, 0.2631, 0.0098], ["Si", 0.8967, 0.9543, 0.7198], ["Sn", 0.9615, 0.6547, 0.2591], ["O", 0.2692, 0.9195, 0.5377], ["O", 0.7894, 0.8931, 0.7611], ["O", 0.7266, 0.1972, 0.3794], ["Sn", 0.7146, 0.7756, 0.1332], ["O", 0.3022, 0.5584, 0.5562], ["O", 0.7253, 0.1483, 0.8518], ["O", 0.7441, 0.9287, 0.1647], ["Sn", 0.7571, 0.7783, 0.8643], ["Si", 0.4611, 0.5277, 0.8718], ["O", 0.4472, 0.382, 0.4037], ["O", 0.9435, 0.3718, 0.5347], ["Si", 0.2941, 0.9668, 0.2855], ["O", 0.5247, 0.5813, 0.2775], ["Si", 0.1681, 0.8838, 0.4638], ["O", 0.6232, 0.7488, 0.7504], ["Si", 0.5372, 0.9001, 0.9539], ["O", 0.2411, 0.7776, 0.0164], ["O", 0.4318, 0.8368, 0.9993], ["Si", 0.3773, 0.991, 0.5138], ["O", 0.7557, 0.5684, 0.6383], ["O", 0.9389, 0.4969, 0.257], ["O", 0.0584, 0.361, 0.8872], ["O", 0.4788, 0.9352, 0.5757], ["O", 0.3735, 0.623, 0.8607], ["O", 0.9121, 0.2259, 0.9188], ["Si", 0.9232, 0.2543, 0.5933], ["O", 0.5396, 0.5126, 0.7696], ["O", 0.6429, 0.3487, 0.4969], ["O", 0.0933, 0.108, 0.0167], ["O", 0.8977, 0.0523, 0.3898], ["O", 0.8505, 0.0247, 0.9758], ["Sn", 0.4147, 0.633, 0.4782], ["Sn", 0.2702, 0.7418, 0.8633], ["Sn", 0.8517, 0.1672, 0.2854], ["O", 0.9933, 0.7151, 0.6238], ["O", 0.6337, 0.8117, 0.9729], ["O", 0.8354, 0.7963, 0.0041], ["O", 0.3815, 0.9979, 0.3791], ["O", 0.7417, 0.609, 0.8719], ["O", 0.5825, 0.2465, 0.0322], ["Sn", 0.5834, 0.1388, 0.9175], ["O", 0.0685, 0.9633, 0.483], ["Sn", 0.306, 0.4072, 0.0133], ["Si", 0.9432, 0.3263, 0.8355], ["O", 0.4378, 0.7452, 0.3708], ["O", 0.9079, 0.0707, 0.7769], ["O", 0.488, 0.7078, 0.6034], ["O", 0.2256, 0.0711, 0.2411], ["O", 0.3373, 0.9053, 0.1773], ["Sn", 0.6883, 0.53, 0.0019], ["Si", 0.0349, 0.4497, 0.5851], ["O", 0.1188, 0.6631, 0.2367], ["Sn", 0.4882, 0.8407, 0.7038], ["Sn", 0.4825, 0.1823, 0.6446], ["O", 0.9952, 0.156, 0.5475], ["Si", 0.6759, 0.2955, 0.1115], ["O", 0.2044, 0.887, 0.3381], ["O", 0.7973, 0.2285, 0.5824], ["O", 0.1296, 0.7124, 0.7979], ["Sn", 0.8575, 0.5515, 0.7587], ["O", 0.9994, 0.5041, 0.6962], ["O", 0.9599, 0.287, 0.3104], ["O", 0.9419, 0.0763, 0.1822], ["Sn", 0.0965, 0.0366, 0.1564], ["Si", 0.0179, 0.7532, 0.7473], ["O", 0.7643, 0.2125, 0.1563], ["O", 0.9475, 0.7019, 0.4118], ["Si", 0.6954, 0.2264, 0.5002], ["O", 0.0035, 0.8823, 0.7523], ["O", 0.0458, 0.3593, 0.1293], ["O", 0.7388, 0.3887, 0.0418], ["O", 0.3094, 0.554, 0.3458], ["Si", 0.4807, 0.7023, 0.2527], ["Si", 0.9607, 0.0371, 0.4999], ["Sn", 0.6057, 0.6091, 0.6653], ["Si", 0.0142, 0.3892, 0.2522], ["Si", 0.0341, 0.6882, 0.5047], ["Si", 0.5226, 0.3938, 0.5121], ["O", 0.6071, 0.1471, 0.5553], ["O", 0.537, 0.5266, 0.5272], ["O", 0.8496, 0.4172, 0.8413], ["O", 0.4828, 0.1719, 0.8005], ["Si", 0.3442, 0.8069, 0.0918], ["O", 0.2426, 0.2685, 0.0171], ["O", 0.3964, 0.4139, 0.8877], ["Sn", 0.4863, 0.4307, 0.2583], ["O", 0.7183, 0.617, 0.1259], ["O", 0.2142, 0.5324, 0.0473], ["O", 0.5517, 0.0158, 0.0118], ["O", 0.3562, 0.4321, 0.168], ["O", 0.1436, 0.7571, 0.4875], ["Si", 0.8469, 0.1129, 0.8851], ["O", 0.1495, 0.3864, 0.5665], ["O", 0.958, 0.2775, 0.7166], ["O", 0.0664, 0.5558, 0.5013], ["O", 0.6103, 0.3538, 0.2107], ["Sn", 0.2123, 0.4766, 0.4514], ["O", 0.8668, 0.7655, 0.2081], ["O", 0.5312, 0.5431, 0.9829], ["Sn", 0.8871, 0.9296, 0.0977], ["O", 0.9128, 0.697, 0.808], ["O", 0.4607, 0.3363, 0.6102], ["O", 0.138, 0.4313, 0.3048], ["O", 0.3378, 0.8309, 0.7552], ["O", 0.0429, 0.8947, 0.1157], ["O", 0.3732, 0.6976, 0.1671]]}, "structure_after_r2scan": {"lattice_angstrom": [[12.123, 0.407, -0.179], [0.407, 12.576, -0.246], [-0.179, -0.246, 12.112]], "sites_fractional": [["O", 0.5219, 0.9303, 0.8199], ["O", 0.5918, 0.7608, 0.2227], ["O", 0.8826, 0.9838, 0.5909], ["O", 0.3653, 0.102, 0.5694], ["Sn", 0.1885, 0.5177, 0.1831], ["Sn", 0.1242, 0.2653, 0.004], ["Si", 0.8853, 0.9617, 0.7218], ["Sn", 0.926, 0.6394, 0.2392], ["O", 0.2839, 0.9016, 0.5395], ["O", 0.781, 0.9003, 0.7607], ["O", 0.7145, 0.1509, 0.3791], ["Sn", 0.7207, 0.7871, 0.1344], ["O", 0.3119, 0.5851, 0.5386], ["O", 0.6972, 0.1545, 0.8614], ["O", 0.7323, 0.9427, 0.159], ["Sn", 0.7634, 0.7839, 0.8624], ["Si", 0.4936, 0.5276, 0.883], ["O", 0.4035, 0.395, 0.4127], ["O", 0.9704, 0.3731, 0.548], ["Si", 0.282, 0.9652, 0.2882], ["O", 0.5085, 0.5891, 0.3099], ["Si", 0.1672, 0.8826, 0.4728], ["O", 0.644, 0.7401, 0.7437], ["Si", 0.5289, 0.9067, 0.9502], ["O", 0.2419, 0.7686, 0.0024], ["O", 0.4256, 0.8449, 0.9922], ["Si", 0.3813, 0.9817, 0.5142], ["O", 0.7779, 0.5416, 0.6458], ["O", 0.9232, 0.4809, 0.2451], ["O", 0.0548, 0.3253, 0.8729], ["O", 0.4938, 0.9306, 0.5718], ["O", 0.3637, 0.5811, 0.8887], ["O", 0.8824, 0.2313, 0.9321], ["Si", 0.9132, 0.2737, 0.6008], ["O", 0.5462, 0.5258, 0.7641], ["O", 0.6012, 0.3169, 0.4613], ["O", 0.1152, 0.1153, 0.0142], ["O", 0.9297, 0.069, 0.3981], ["O", 0.8374, 0.0285, 0.9776], ["Sn", 0.4304, 0.6429, 0.4647], ["Sn", 0.2826, 0.7204, 0.8519], ["Sn", 0.8496, 0.1685, 0.2951], ["O", 0.9801, 0.7214, 0.6139], ["O", 0.6339, 0.82, 0.9734], ["O", 0.8425, 0.7997, 0.0065], ["O", 0.3779, 0.9918, 0.3791], ["O", 0.7606, 0.6187, 0.8764], ["O", 0.5573, 0.2481, 0.0649], ["Sn", 0.5585, 0.1517, 0.9357], ["O", 0.0814, 0.9723, 0.5229], ["Sn", 0.3245, 0.4199, 0.9776], ["Si", 0.9232, 0.3225, 0.8575], ["O", 0.4205, 0.7637, 0.3642], ["O", 0.8886, 0.0785, 0.7818], ["O", 0.5347, 0.7092, 0.5709], ["O", 0.2164, 0.0743, 0.2464], ["O", 0.3194, 0.8999, 0.175], ["Sn", 0.73, 0.5283, 0.0026], ["Si", 0.0616, 0.4538, 0.5914], ["O", 0.0801, 0.6371, 0.1919], ["Sn", 0.5083, 0.8309, 0.6919], ["Sn", 0.4788, 0.1781, 0.6515], ["O", 0.9882, 0.1635, 0.5868], ["Si", 0.6574, 0.3093, 0.1279], ["O", 0.1892, 0.8989, 0.3436], ["O", 0.7934, 0.263, 0.5451], ["O", 0.1415, 0.7163, 0.7723], ["Sn", 0.882, 0.5514, 0.7736], ["O", 0.0273, 0.504, 0.711], ["O", 0.9607, 0.2805, 0.312], ["O", 0.9335, 0.0787, 0.1812], ["Sn", 0.091, 0.0426, 0.148], ["Si", 0.0184, 0.7594, 0.7382], ["O", 0.7565, 0.2339, 0.1751], ["O", 0.9373, 0.6757, 0.4009], ["Si", 0.6833, 0.2134, 0.4915], ["O", 0.9976, 0.8869, 0.7541], ["O", 0.062, 0.3477, 0.1317], ["O", 0.7095, 0.3843, 0.0393], ["O", 0.2931, 0.55, 0.3135], ["Si", 0.4821, 0.711, 0.2551], ["Si", 0.9681, 0.0488, 0.5217], ["Sn", 0.6257, 0.5971, 0.6566], ["Si", 0.0091, 0.3778, 0.2536], ["Si", 0.0286, 0.6848, 0.4954], ["Si", 0.5007, 0.3857, 0.5157], ["O", 0.6212, 0.1474, 0.5812], ["O", 0.5375, 0.5089, 0.5328], ["O", 0.8679, 0.4427, 0.8929], ["O", 0.458, 0.1736, 0.8082], ["Si", 0.3427, 0.8057, 0.0826], ["O", 0.2789, 0.2752, 0.9712], ["O", 0.467, 0.4052, 0.9095], ["Sn", 0.4547, 0.446, 0.266], ["O", 0.7758, 0.6226, 0.1269], ["O", 0.1871, 0.5001, 0.0185], ["O", 0.5315, 0.0222, 0.0114], ["O", 0.3464, 0.4257, 0.1464], ["O", 0.1296, 0.7613, 0.478], ["Si", 0.8252, 0.1202, 0.8933], ["O", 0.1836, 0.396, 0.5677], ["O", 0.892, 0.31, 0.7286], ["O", 0.0795, 0.5577, 0.5082], ["O", 0.5969, 0.3837, 0.2269], ["Sn", 0.2334, 0.4788, 0.4449], ["O", 0.867, 0.7862, 0.2221], ["O", 0.57, 0.575, 0.982], ["Sn", 0.8823, 0.9348, 0.1005], ["O", 0.9244, 0.7033, 0.8082], ["O", 0.451, 0.3309, 0.6181], ["O", 0.1305, 0.4224, 0.3103], ["O", 0.3766, 0.7634, 0.74], ["O", 0.0451, 0.9039, 0.0993], ["O", 0.3961, 0.7027, 0.1493]]}, "notes_on_the_results": {"known_limit": "Against 12 measured cases on GaN and SiC, ten of this method's conduction edges were within about 0.8 eV, as often high as low. MgO's was about 3 eV too low, and that of an oxide of Al and Ti 1.5 eV too high. So a change in the barrier for electrons between insulators was no better than predicting none. "}, "run_times": ["r²SCAN and HSE06 on the channel's crystal in our DFT code (4 atoms): 11 s on 16 vCPUs (Intel Xeon).", "melt, quench and vibrations of the glass with PET-MAD, 6 runs (114 atoms): 2,376 to 2,597 s each on 4 vCPUs (AMD EPYC).", "r²SCAN relaxation of the glass in our DFT code, 6 runs (114 atoms): 171 to 1,532 s each on 16 vCPUs (AMD EPYC, Intel Xeon).", "levels of the glass in our DFT code, once with HSE06 and twice with dielectric-dependent PBE0, 6 runs (114 atoms): 334 to 746 s each on 16 vCPUs (AMD EPYC, Intel Xeon).", "melt and quench of the insulator on the channel with PET-MAD, 10 runs (297 atoms): 1,121 to 2,163 s each on 16 vCPUs (AMD EPYC, Intel Xeon).", "r²SCAN relaxation of the stack in our DFT code, 10 runs (387 atoms): 401 to 1,126 s each on 16 vCPUs (AMD EPYC, Intel Xeon)."]}